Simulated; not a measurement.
{"fragment": "TaF4", "formula": "TaF4", "covered_by": "Si*, 24 in the cell, or 15.7 a nm²", "face": "TaSi₂(10-12)", "about": "Part of a network of reactions for the thermal atomic layer deposition of TaSi2 on itself. The slab was cut from the crystal at rev-vdW-DF2's lattice (a = 4.800, c = 6.586 Å), and is 7.6 Å thick, with its lowest 52% of atoms held and Si outermost. In rev-vdW-DF2 it had the lowest surface energy of 24 endings of 6 low-index faces that aren't polar, each in its smallest cell, at chemical potentials midway between those of the film's equilibria with its two neighbouring solids. In rev-vdW-DF2's tests of this slab with Cl, CO and an adatom, a finer k-mesh than the energies' moved an energy of adsorption by up to 0.009 eV (0.6%), a wider cell (where the site was the same) by 0.01 eV (0.7%), and more held layers by 0.06 eV (3.8%), where the percentages are of those energies' mean size.", "method": "Plane-wave PAW DFT in our DFT code. rev-vdW-DF2 made the structures and vibrations, from starts that learned potentials proposed, and r²SCAN+rVV10, optB88-vdW and RPBE are single points on those structures. optB88-vdW is close kin to rev-vdW-DF2, so their agreement shows little. RPBE has no dispersion, so it binds large fragments too weakly, to the slab and to each other. A star marks what is adsorbed. Energies are electronic, with no zero-point energy unless they say so. PET-MAD ran with D3 dispersion. The slab is Ta27Si60, with its lowest 45 atoms held, in a cell of 1.53 nm² by 27.5 Å, with a dipole correction. Its k-mesh is 2×2 shifted for structures and 3×3 shifted for energies, which are extrapolated from a Gaussian smearing of 0.2 eV. Each energy had a search for lower electronic states. rev-vdW-DF2's also tested for a magnet, and the other methods have spin only where it found one. In a bond or a structure the slab's atoms are marked (s) and the layer's (l), and z is from the slab's highest atom under the layer alone. Atoms count as bonded within 1.22 times the sum of their covalent radii plus 0.1 Å, and hollows of different stacking aren't told apart. Wavenumbers are with the slab held still, so by the reduced mass the stretch of a bond to one of its atoms is too low, by up to about half where that atom is much the lighter. The layer is held still too, so the stretch of a heavy atom's bond to one of its light atoms can be several times too low. The layer serves as the surface. Its atoms stay near their places in the lowest arrangement found in which all touch the slab, and none of the slab's moves by over about 1.8 Å. Each energy is taken against that layer alone. Whatever the equation names is added to the whole layer. Whether such a layer would form, or last at a process's temperature, isn't tested here.", "the_layer_alone_in_rev-vdW-DF2": {"copies_by_their_bonds": {"Si to 1 Si": 7, "Si to 1 Si and 1 Ta": 4, "Si to 2 Si and 1 Ta": 4, "Si to 3 Si and 1 Ta": 3, "no bond to the slab": 2, "Si to 1 Si and 2 Ta": 2, "Si to 3 Si and 2 Ta": 1, "Si to 2 Si and 2 Ta": 1}, "contacts_of_bonding_length_between_copies": {"Si–Si": 36}, "it_rebuilds_the_face": "It moves atoms of the slab by up to about 1.6 Å."}, "known_errors": ["Against 9 binding energies of H, O and small molecules on Ru, Rh and Ir, derived from measurements, the mean absolute error was 0.33 eV (29% of the mean size) in rev-vdW-DF2, 0.49 (43%) in r²SCAN+rVV10, 0.33 (29%) in optB88-vdW and 0.29 (25%) in RPBE. In rev-vdW-DF2, all of them were too strong. RPBE's error is mostly that of NH₃ and two alkanes, which it binds too weakly or not at all. In rev-vdW-DF2, 7 differences between them of over 0.2 eV (0.61 on average) were 25% off, and 100% had the right sign. So rev-vdW-DF2 missed our pass mark (0.2 eV and 25%, with differences under 50% off and 85% right in sign). Trends between faces are barely tested. No measured case had a halogen, a precursor or a large ligand, or was on Mo or a compound.", "In all 26 whole reactions that were checked against tabulated enthalpies (of metal halides, carbonyls and RuO₄), all four methods put the way from the gaseous precursor to the film too far uphill, by a mean 1.6 to 1.9 eV a molecule (47% to 57% of the mean size). Their spread doesn't show this error, and how it's shared among the steps is unknown.", "That check is of clean faces. Among spectators only two values were checked, water's binding among O on Ru and CO's barrier to burning among O on Rh (with 0.44 of a layer, against the measured 0.5), and the mean absolute error was 0.18 eV (20% of the mean size) in rev-vdW-DF2, 0.33 (37%) in r²SCAN+rVV10, 0.18 (21%) in optB88-vdW and 0.27 (30%) in RPBE. These are too few for a pass.", "A lower arrangement may exist. A fragment that is no step's reactant has seldom had such a start.", "Of 161 random states and tops on covered faces, a search twice as long from another seed found one lower by over 0.1 eV for 29 (18%), by 1.12 eV at most, and only a higher one for 25. It found one for 1 of the 2 that had none.", "In 14 random cases with no spin in the narrower cells, VASP's r²SCAN+rVV10 gave the saddles' heights over their two ends within 0.008 eV of this program's on average (1.0% of their mean size), and 0.04 eV at worst."], "search": "The learned potential PET-MAD relaxed 112 starts, and then 96 changes to the lowest. Another learned potential relaxed the lowest again, with more starts. DFT relaxed 5 of the proposed structures.", "reaction": "TaF4(g) → TaF4*", "its_energy_eV": {"covered": {"rev-vdW-DF2": -1.87, "r²SCAN+rVV10": -1.9, "optB88-vdW": -1.88, "RPBE": -1.18, "range": "0.72 eV, 42% of their mean size (0.03 eV without RPBE)", "signs": "agree"}, "clean": {"rev-vdW-DF2": -2.35, "r²SCAN+rVV10": -2.52, "optB88-vdW": -2.38, "RPBE": -1.49}}, "rise_from_the_clean_face_eV": {"r²SCAN+rVV10": 0.62, "optB88-vdW": 0.5, "RPBE": 0.31, "signs": "agree"}, "in_rev-vdW-DF2": {"bonded": "Ta to 2 Si", "bonded_on_the_clean_face": "Ta to 1 Si and 1 Ta; F to 1 Si", "bonds_to_the_slab_Å": {"Ta1–Si(l)": [2.77, 2.81]}, "own_bonds_Å": {"Ta1–F2": 1.9, "Ta1–F3": 1.89, "Ta1–F4": 1.9, "Ta1–F5": 1.88}, "bader_charge_e": 0.06, "bader_charges_e": {"Ta1": 2.66, "F2": -0.66, "F3": -0.64, "F4": -0.67, "F5": -0.63}, "work_function_eV": {"the_layer_alone": 4.64, "with_it": 4.99}, "wavenumbers_cm-1": "20 42 46 83 87 111 119 152 176 216 227 601 607 631 643", "structure_Å": "Ta1 0.00 0.00 3.93; F2 1.49 1.16 3.94; F3 -1.11 1.32 4.70; F4 -1.49 -1.15 3.66; F5 0.82 -1.22 5.11; Si(l) 1.26 -1.34 1.86; Si(l) -0.71 1.23 1.51"}, "doubts": ["Some of these results are doubtful; see the notes after them."], "notes_on_the_results": {"doubts": ["TaF4* moves an atom of the slab or the layer by 1.42 Å, so it doesn't simply lie on the face as that was cut.", "The layer itself may not last. In rev-vdW-DF2 a structure of it in which a copy rose out of contact with the slab lay 0.34 eV lower, and was set aside."]}, "run_times": ["a search for a fragment's layers with the learned potential PET-MAD (120 atoms): 3,167 s on 16 vCPUs (AMD EPYC).", "anneals by molecular dynamics, and relaxations with a learned potential, and not DFT (111 atoms): 125 s on one shared H100.", "relaxations with a learned potential, and not DFT, 2 runs (111 to 116 atoms): 2 to 40 s each on one shared H100.", "rev-vdW-DF2 relaxation of a slab in our DFT code, 10 runs (111 to 116 atoms): 98 to 465 s each on 16 vCPUs (AMD EPYC, Intel Xeon).", "rev-vdW-DF2 single point on a slab in our DFT code, with a search for lower electronic states, 6 runs (111 to 116 atoms): 37 to 649 s each on 16 vCPUs (AMD EPYC, Intel Xeon).", "a search for a fragment's poses with the learned potential PET-MAD (116 atoms): 1,293 s on 16 vCPUs (Intel Xeon).", "r²SCAN+rVV10 single point on a slab in our DFT code, with a search for lower electronic states, 3 runs (111 to 116 atoms): 284 to 769 s each on 16 vCPUs (AMD EPYC, Intel Xeon).", "optB88-vdW single point on a slab in our DFT code, with a search for lower electronic states, 3 runs (111 to 116 atoms): 81 to 167 s each on 16 vCPUs (AMD EPYC, Intel Xeon).", "RPBE single point on a slab in our DFT code, with a search for lower electronic states, 3 runs (111 to 116 atoms): 86 to 122 s each on 16 vCPUs (AMD EPYC, Intel Xeon).", "rev-vdW-DF2 force constants of an adsorbate by finite differences in our DFT code (116 atoms): 703 s on 16 vCPUs (Intel Xeon)."]}